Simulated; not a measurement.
{"formula": "AuRhS2", "space_group": "R-3m", "property": "relaxed structure and formation energy", "method": {"name": "r²SCAN", "program": "dft", "known_error": "On compounds other than oxides and halides in our tests, it missed measured formation enthalpies by 0.06 eV per atom and volumes by 1.6% on average. Its competing phases and elements may have used any of our builds. Put on one zero, their energies agreed within 0.13 meV per atom in nine of ten, but about one magnetic run in fifty ended in another state."}, "notes": ["A learned potential took the relaxation's first steps, and DFT finished it. No distortion of lower symmetry was looked for, except any that an order of spins or orbitals brings, so the crystal may be unstable against one.", "The values with spin–orbit coupling rest on a further run, with no atom moved. All the others leave it out.", "The hull is built from a list of measured and predicted phases of these elements, in the same method. Most of those were relaxed by a learned potential and then loosely by DFT, which in a few left the potential's cell as it was.", "In our tests the cohesive energies of 22 transition metals missed by 0.4 eV per atom on average, and a compound carries its elements' errors in proportion.", "The formation energy is relative to fcc Au, fcc Rh and orthorhombic S₈.", "Our list of phases has no other structure of this formula, so none was compared."], "values": {"formation_energy_eV_per_atom": -0.504, "energy_above_hull_meV_per_atom": 0, "cohesive_energy_eV_per_atom": 4.2, "band_gap_eV": 0.92, "gap_is_direct": false, "least_direct_gap_eV": 1.38, "density_g_per_cm3": 7.96, "volume_Å3_per_atom": 18.99, "magnetic_order": "none", "formation_energy_with_spin_orbit_eV_per_atom": -0.497, "band_gap_with_spin_orbit_eV": 0.89, "least_direct_gap_with_spin_orbit_eV": 1.37, "dimensions_of_bonding": 3, "is_polar": false, "nearest_neighbours_Å": {"Au–S": 2.3, "Rh–S": 2.37}, "neighbours": {"Au": "2 S at 2.30 Å (180° apart)", "Rh": "6 S at 2.37 Å [RhS₆ octahedron, angles 83 to 97°]", "S": "1 Au at 2.30 Å and 3 Rh at 2.37 Å"}, "shortest_distances_of_other_pairs_Å": {"Au–Au": 3.55, "Rh–Rh": 3.55}, "lowest_mixture_of_other_formulas": [{"formula": "Rh2S3", "space_group": "Pbcn", "share_of_atoms": 0.625, "formation_energy_eV_per_atom": -0.626, "structure_is_from": "the Materials Project"}, {"formula": "Au2S", "space_group": "Pn-3m", "share_of_atoms": 0.375, "formation_energy_eV_per_atom": -0.112, "structure_is_from": "the Materials Project"}], "energy_above_that_mixture_meV_per_atom": -71}, "structure": {"cell": {"a": 3.548, "c": 20.897}, "sites": [["Au", "3a", 0, 0, 0], ["Rh", "3b", 0, 0, 0.5], ["S", "6c", 0, 0, 0.1099]], "relaxed_in": "r²SCAN", "before_relaxation": {"source": "a calculated one from the Open Quantum Materials Database", "space_group": "R-3m", "cell": {"a": 3.584, "c": 20.97}, "sites": [["Au", "3a", 0, 0, 0], ["Rh", "3b", 0, 0, 0.5], ["S", "6c", 0, 0, 0.1107]]}}, "notes_on_the_results": {"notes": ["Through its 6 S, Rh shares edges with 6 Rh. That count leaves out Au.", "The relaxed crystal is itself among the listed phases, one from OQMD.", "No moments survive from a start with parallel spins.", "The band gap is indirect, from a point near k = (0.17, 0, 1.12) to a point near k = (0, 0.32, 0.87). The least direct gap lies at a point near k = (0, 0.28, 0.93). Here k is in the reciprocal axes of the conventional cell.", "At its size, the gap in r²SCAN is typically 20 to 40% too narrow, by our tests, and can be under half the real one."]}, "run_times": {"relaxation_and_ground_state": ["The learned potential PET-MAD, first guess at the structure, which DFT may not use (4 atoms): 12 s on 4 vCPUs (AMD EPYC).", "r²SCAN single point, 3 runs (4 atoms): from 4 s (100 k-points) to 8 s (196 k-points, spin-polarised) on 4 vCPUs (AMD EPYC), summing to 19 s.", "r²SCAN relaxation (4 atoms, 196 k-points, 4 steps): 7 s on 4 vCPUs (AMD EPYC).", "r²SCAN single point with band energies, 3 runs (4 atoms, 196 k-points): from 4 s to 7 s (both of those: bands at 43 k-points) on 4 vCPUs (AMD EPYC), summing to 18 s.", "r²SCAN+SOC single point with band energies (4 atoms, 100 k-points, bands at 12 k-points): 6 s on 4 vCPUs (AMD EPYC).", "Together these used 4.1 vCPU-minutes."]}}